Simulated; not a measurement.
{"formula": "CaY2Cu9", "space_group": "R-3m", "property": "orbital make-up of the electronic states", "method": {"name": "r²SCAN, with Löwdin's projections of the states", "program": "our DFT code", "known_error": "In our tests on 61 crystals, our DFT code and VASP agreed within 0.05 eV on a centre and 1 point on a share nine times in ten, but another choice of orbitals often changes a share by 10 to 60% of itself, and typically moves a centre by 0.1 eV, or by 0.3 for an early metal's d and 0.7 for a metal's p."}, "notes": ["Our DFT code projects the states on free atoms' orbitals, made orthogonal by Löwdin's method, and our own script averages over energy, so counts and shares are approximate.", "A shell's centre is the mean energy of the middle 80% of its filled states, over all its element's atoms, and its marks are the means around their 10% and 90% points. Its count includes its share of the bonds, so a formally empty shell has one too.", "Energies are from the Fermi level, and states are counted down to −12 eV, or −17 for Y 4d. A shell may have gaps between its marks, so its centre is a mean and needn't be a level. Weight in a distant band can pull a mark far out, and the centre too.", "Densities of states are of both spins, and are converged to about 5%, except beside narrow peaks and in dips. Those at the Fermi level are averaged over about 0.1 eV, so beside a steep edge they take in its tail.", "The empty d shell of Ca is projected on for the shares, and not for the counts.", "The d shells of Ca and Y are wide enough to take in part of the neighbours' states, so their weight in the filled states and at the Fermi level can be too high."], "caution": "Some of these results are doubtful; see the notes after them.", "values": {"filled_shells": {"Y 4d": {"electrons_per_atom": 2.4, "centre_eV": -2.44, "lower_mark_eV": -5.1, "upper_mark_eV": -0.3}, "Cu 3d": {"electrons_per_atom": 9.8, "centre_eV": -3.21, "lower_mark_eV": -4.2, "upper_mark_eV": -2.2}}, "states_at_the_fermi_level_per_eV_per_atom": 0.57, "mean_states_per_eV_per_atom_in_ranges_from_the_fermi_level": {"−1.5 to 0 eV": 0.41, "−0.3 to 0 eV": 0.42, "0 to 0.3 eV": 0.56, "0 to 1.5 eV": 0.62}, "shares_at_the_fermi_level_percent": {"Y 4d": 35, "Cu 3d": 15, "Ca 3d": 7, "the rest": 43}, "states_at_the_fermi_level_per_eV_per_atom_of_its_element": {"Ca 3d": 0.47, "Y 4d": 1.19, "Cu 3d": 0.12}}, "structure": {"cell": {"a": 5.123, "c": 24.81}, "sites": [["Ca", "3a", 0, 0, 0], ["Y", "6c", 0, 0, 0.141], ["Cu", "3b", 0, 0, 0.5], ["Cu", "6c", 0, 0, 0.3324], ["Cu", "18h", 0.1663, 0.8337, 0.4151]], "relaxed_in": "r²SCAN", "starting_structure": "a calculated one from the Alexandria database"}, "ground_state": {"method": "r²SCAN", "program": "our DFT code", "energy_above_hull_meV_per_atom": 40, "magnetic_order": "none"}, "notes_on_the_results": {"notes": ["Within 1.5 eV of the Fermi level the density of states, per eV and atom and averaged over about 0.1 eV, is highest (0.98) at +1.05 eV. Within 1.5 eV of the Fermi level it is lowest (0.28) at −1.25 eV.", "The rest of the states lies in shells that aren't named, such as most elements' outer s, or in no orbital, as between the atoms. At the Fermi level it is so large that the named shells are a poor description. Most metals' empty p shells aren't projected on, so their neighbours' counts and shares take in part of that weight."]}, "run_times": {"this_property": ["Our DFT code, r²SCAN single point with density of states, 2 runs (12 atoms, 8×8×8 k-mesh, 15×15×15 k-mesh for the density of states): 29 to 39 s each on 16 vCPUs (AMD EPYC).", "Of these, the runs added for the analysis of the shells (methods run: r²SCAN) used 7.7 vCPU-minutes.", "Of these, the runs added for the analysis of the Fermi level (methods run: r²SCAN) used 10 vCPU-minutes.", "A calculation may also rest on runs that weren't added for it."]}}